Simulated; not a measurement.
{"formula": "CeS", "space_group": "Fm-3m", "property": "relaxed structure and ground state", "method": {"name": "vdW-DF2", "program": "VASP 6.6.1", "in_general": "The crystal is relaxed with density functional theory in VASP, a plane-wave PAW code, using vdW-DF2, a nonlocal van der Waals functional, with spin. DFT starts from a learned potential's guess (PET-MAD or PET-OMat) where that lies near the starting structure, and from the starting structure too where the guess goes far. A few collinear magnetic orders are tried wherever a moment survives, and the relaxation keeps the starting symmetry unless such an order lowers it. All this is at 0 K, for perfectly ordered crystals, without zero-point energy, spin–orbit coupling or a Hubbard U. VASP gives the energies, forces and stresses, and our own optimiser moves the atoms and the cell, with the stress corrected for the finite cutoff.", "caveats": ["A partly filled f shell can have several states, which VASP didn't search, so this one may not be the lowest. We haven't tested this functional against measurements on such crystals.", "The ground state's runs didn't search the filling of the open d or f shell, so a state of lower energy, perhaps with a gap, may have been missed."]}, "notes": ["Ce's 4f electrons are in the valence. Functionals often place such levels poorly, and we haven't tested vdW-DF2 on them.", "A partly filled f shell can have several states, which VASP didn't search, so this one may not be the lowest. We haven't tested this functional against measurements on such crystals."], "caution": "Some of these results are doubtful; see the notes after them.", "values": {"volume_Å3_per_atom": 26.55, "density_g_per_cm3": 5.38, "formation_energy_eV_per_atom": -2.22, "band_gap_eV": 0.0, "magnetic_order": "antiferromagnetic", "net_spin_moment_μB_per_formula_unit": 0.0, "largest_atomic_spin_moment_μB": 1.07}, "structure": {"cell": {"a": 5.967}, "sites": [["Ce", "4a", 0, 0, 0], ["S", "4b", 0.5, 0.5, 0.5]], "relaxed_in": "vdW-DF2", "starting_structure": "a measured one from the Crystallography Open Database", "before_relaxation": {"space_group": "Fm-3m", "cell": {"a": 5.778}, "sites": [["Ce", "4a", 0, 0, 0], ["S", "4b", 0.5, 0.5, 0.5]]}}, "measured": ["Measured at an unlisted temperature: a = 5.778 Å (Wyckoff, Crystal Structures, volume 1, 1963; COD 9008614). The relaxed volume is 10.1% larger."], "notes_on_the_results": {"notes": ["Relaxed CeS: space group Fm-3m, 2 atoms in the primitive cell, 26.55 Å³ per atom, 5.38 g/cm³", "Neighbours: Ce has 6 S at 2.98 Å [CeS₆ octahedron]. S has 6 Ce at 2.98 Å.", "Formation energy: −2.220 eV per atom, from fcc Ce (space group Fm-3m) and orthorhombic S₈ (space group Fddd).", "Magnetism: undecided, since the states that were compared may fill their orbitals differently. The results here are for the one that ends lowest, which is antiferromagnetic, with no net moment. Spins are opposed in 2/3 of the Ce–Ce pairs at 4.22 Å and in none at 5.97 Å. The spins form alternating (100) layers, 3.0 Å apart. The pairs that S bridges at over 140° are Ce–S–Ce at 5.97 Å (180°), all parallel. The moments within atomic spheres, whose radii are about 0.4 of each atom's shortest bond and so grow with it, are Ce ±1.07 μB.", "This is the lowest state found from 13 collinear starts. On the structure relaxed from parallel spins, rougher runs with fewer k-points give the states these energies in meV per Ce, by the share of Ce–Ce pairs that are opposed: this order (2/3 at 4.22 Å and none at 5.97 Å), −114; 2/3 at 4.22 Å and 1/3 at 5.97 Å, −112; half at 4.22 Å and all at 5.97 Å, −79; parallel, 0. With each relaxed and with the full k-points, this state lies 105 meV per Ce below parallel spins. The list leaves out the state without moments, which lies at +29.", "In our runs on such 4f spins, the parallel order and the best opposed one mostly lie within a few meV, so a difference this large probably comes from another filling of the 4f orbitals. It isn't counted as a coupling of the spins, and the order is in doubt.", "Band gap (vdW-DF2): none, so it is a metal. The density of states at the Fermi level, averaged over about 0.1 eV, is 1.65 per eV per atom."], "on_the_method": {"caveats": ["In our runs on such 4f spins, the parallel order and the best opposed one mostly lie within a few meV, so a difference this large probably comes from another filling of the 4f orbitals. It isn't counted as a coupling of the spins, and the order is in doubt."]}}, "run_times": {"this_calculation": ["VASP, vdW-DF2 single point, 19 runs (light settings): from 13 s (2 atoms, 9×9×9 k-mesh) to 4.4 min (2 atoms, 5×5×5 k-mesh, spin-polarised) on 16 vCPUs, summing to 24 min.", "The learned potential PET-OMat, finite-difference Hessian to precondition DFT's relaxation, 6 runs: from 8 s (2 atoms) to 10 s (4 atoms) on 4 vCPUs (AMD EPYC), summing to 57 s.", "VASP, vdW-DF2 relaxation, 6 runs (spin-polarised): from 2.8 min (4 atoms, 245 k-points, 3 steps) to 8.4 min (2 atoms, 1,024 k-points, 3 steps) on 16 vCPUs, summing to 36 min.", "VASP, vdW-DF2 single point with band energies (4 atoms, 972 k-points, bands at 123 k-points, spin-polarised): 3.6 min on 16 vCPUs (AMD EPYC).", "Together these used 17 vCPU-hours."]}}